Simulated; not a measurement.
{"formula": "LiSmS2", "space_group": "R-3m", "property": "Bader charges", "method": {"name": "r²SCAN, with Bader's analysis of the density", "program": "our DFT code", "known_error": "In our tests on ten compounds of lanthanides with 4f in the core, our DFT code's charge on the lanthanide was 0.03 to 0.08 e higher than VASP's, and no other element's differed by more."}, "notes": ["A Bader charge is not an oxidation state: in a salt it's usually smaller, and in an alloy it also counts how the atoms share the space.", "Our own script averages the atoms' charges, and gives any maximum of the density on a bond between two like atoms of a non-metal or metalloid to those atoms.", "The remaining notes are on the crystal's structure and ground state.", "Sm is calculated as trivalent, with its 4f electrons held in the core, so their moment and levels are left out. Its PAW file is pslibrary's, regenerated with an added f projector that was set by agreement with VASP.", "Sm's empty 4f level may really lie below the conduction band, and narrow the gap.", "The gap in r²SCAN is usually too narrow, unless a real 4f level lies inside it."], "caution": "The crystal's structure or ground state is in some doubt; see the notes after the results.", "structure": {"cell": {"a": 3.998, "c": 18.612}, "sites": [["Li", "3a", 0, 0, 0], ["Sm", "3b", 0, 0, 0.5], ["S", "6c", 0, 0, 0.2512]], "relaxed_in": "r²SCAN", "starting_structure": "a calculated one from the Materials Project"}, "values": {"mean_charges_e": {"Li": 0.91, "Sm": 1.94, "S": -1.42}, "mean_basin_volumes_Å3": {"Li": 4.0, "Sm": 17.4, "S": 32.2}}, "ground_state": {"method": "r²SCAN", "program": "our DFT code", "energy_above_hull_meV_per_atom": 0, "magnetic_order_without_4f_moments": "none"}, "notes_on_the_results": {"notes": ["The remaining notes are on the crystal's structure and ground state.", "Only estimates put some other structures of this formula higher, so one may still be lower. They rest partly on a stored DFT result in VASP's r²SCAN, shifted by a fit to the scale of our DFT code's r²SCAN, and partly on a structure that a learned potential relaxed, and DFT didn't."]}, "run_times": {"this_property": ["Our DFT code, r²SCAN single point with Bader charges (4 atoms, 500 k-points): 7 s on 4 vCPUs (Intel Xeon)."]}}